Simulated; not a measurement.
{"formula": "CaMgSiO4", "space_group": "Pnma", "property": "the elastic constants, and the bulk, shear and Young's moduli", "method": {"name": "small strains, starting from the crystal as relaxed in BLYP", "program": "our DFT code", "run_in": "BLYP", "as_run": ["Our DFT code strained the relaxed crystal, in BLYP."], "in_general": "The cell is strained slightly along each independent direction, its atoms are relaxed, and the elastic constants are read from the stresses, in the ground state's own method and magnetic order. The moduli are Hill's means for a dense polycrystal at 0 K. They say how a perfect crystal gives at first, and nothing of when it yields or breaks. Our DFT code, VASP or ABINIT gives the forces and stresses, and our own scripts fit the constants to them. Outside our DFT code they also relax the atoms, and they correct VASP's stress for its cutoff."}, "notes": ["Our DFT code strained the relaxed crystal, in BLYP."], "values": {"bulk_modulus_in_GPa": 95, "shear_modulus_in_GPa": 53, "Young's_modulus_in_GPa": 135}, "structure": {"cell": {"a": 11.306, "b": 6.463, "c": 4.898}, "sites": [["Ca", "4c", 0.2219, 0.25, 0.4802], ["Mg", "4a", 0, 0, 0], ["Si", "4c", 0.418, 0.25, 0.91], ["O", "4c", 0.0497, 0.25, 0.7478], ["O", "4c", 0.4218, 0.25, 0.2437], ["O", "8d", 0.1472, 0.5452, 0.2716]], "relaxed_in": "BLYP", "starting_structure": "a measured one from the Crystallography Open Database"}, "notes_on_the_results": {"notes": ["Elastic constants in GPa (atoms relaxed under strains of about 1%, x along a and y in the plane of a and b): C₁₁ = 140, C₁₂ = 66.5, C₁₃ = 50.5, C₂₂ = 170, C₂₃ = 57.9, C₃₃ = 206, C₄₄ = 53.4, C₅₅ = 54.6, C₆₆ = 48.2.", "A polycrystal, by Hill's mean: bulk modulus 95.3 GPa, shear modulus 53.2 GPa, Young's modulus 135 GPa, Poisson's ratio 0.26."]}, "run_times": {"this_calculation": ["Our DFT code, BLYP relaxation in a fixed cell for the elastic constants, 7 runs (28 atoms, 60 k-points): from 10 s (3 steps) to 24 s (5 steps) on 16 vCPUs (AMD EPYC), summing to 96 s."]}}